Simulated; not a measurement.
{"material": "amorphous Ge₅₀Sn₁₀Te₂₃S₁₇", "family": "infrared chalcogenide glasses", "design": {"base": "Ge", "second": "Te", "second_percent": 23, "third": "Sn", "third_percent": 10, "fourth": "S", "fourth_percent": 17}, "nominal_atomic_percent": {"Ge": 50.0, "S": 17.0, "Sn": 10.0, "Te": 23.0}, "method": "One cell of this glass, which learned potentials quenched from the melt and DFT then relaxed. One cell's values scatter about the glass's. The melts were cooled under a load, which was chosen to bring six trial glasses near their measured densities. So fast a quench leaves more disorder than a real glass has, and the composition may really crystallise or unmix. The cells were relaxed in r²SCAN+rVV10 at one k-point, without spin, first by VASP and then more tightly by our DFT code, which moved this cell's atoms by up to 0.02 Å. The density, the neighbours, the spectrum and HSE06's levels are our DFT code's, of the cells as it left them. The moduli, the formation energy and any dielectric constant are VASP's, of the cells as VASP had left them. A cell counts as relaxed if no force is over 0.15 eV/Å. A learned potential proposes how the ions follow a strain or a field, and directions in which it slides are pinned. That can leave one cell's modulus a fifth too high. The moduli are Voigt's averages, an upper bound. Neighbours are counted within 0.4 Å of the sum of their covalent radii but not across four-membered rings, and their means are over the atoms. The mean bond length averages each kind of bond's median. The formation energy is from the elements' crystals and molecules, whose runs had their own cutoff and k-meshes, with no correction. The electrons' responses are plain r²SCAN's. The spectrum is our DFT code's, of independent electrons on a 2×2×2 mesh, with the empty bands raised by HSE06's shift. Tauc's line is fitted where α is 100,000 to 400,000 per cm. The index is at 1550 nm, from that spectrum alone. The index leaves out the defects' absorption, below the Tauc gap or under 0.25 eV in r²SCAN. A nearly gapless cell's index can be a fifth from the others'. In plain r²SCAN this cell's gap is 0.27 eV at Γ, but 0.06 eV on the spectrum's mesh, so a gap at Γ overstates its band gap.", "check_against_measurements": {"summary": "Against measurements on chalcogenide films and glasses, this method's mean error, and its root-mean-square error in a change, were: density 3% low and 4% (32 cases, and 1 with no value); Young's modulus 14% low and 20% (32 cases); index 7% high and 11% (18 cases); dielectric constant κ 4% high and 24% (8 cases, and 2 with no value); Tauc gap 22% low and 29% (27 cases). Over amorphous materials of all sorts, they were 1% high and 2% for 50 bond lengths, and 1% high and 13% for 53 coordination numbers. Between like materials the Tauc gap did no better than predicting no change. There were too few cases to judge dielectric constant κ. No formation energy or thermal conductivity was compared. The check didn't have our DFT code's relaxation, spectra and levels, so the errors with those are untested.", "properties": {"density": {"bar": "met", "least_change_taken_as_resolved": "10%"}, "Young's modulus": {"bar": "missed, with an error in a change of 20%, against a bar of 13% and 44% for predicting no change", "least_change_taken_as_resolved": "22%"}, "refractive index": {"bar": "missed, with an error in a change of 11%, against a bar of 3.5% and 22% for predicting no change", "least_change_taken_as_resolved": "13%"}, "mean bond length": {"bar": "missed, with an error in a change of 2.7% among films, against a bar of 2% and 22% for predicting no change", "least_change_taken_as_resolved": "4%"}, "mean coordination number": {"bar": "missed, with an error in a change of 13% (15% among films), against a bar of 10% and 69% for predicting no change", "least_change_taken_as_resolved": "17%"}}, "failed": {"Tauc gap, between like materials": "an error in a change of 29%, against a bar of 9% and 24% for predicting no change"}}, "atoms_in_the_cell": {"Ge": 50, "S": 17, "Sn": 10, "Te": 23}, "density_g_per_cm3": 5.217, "youngs_modulus_gpa": null, "mean_coordination": 3.22, "mean_bond_length_angstrom": 2.589, "formation_energy_ev_per_atom": -0.027, "refractive_index": 4.537, "tauc_gap_ev": 0.321, "bulk_modulus_gpa": null, "shear_modulus_gpa": null, "hse06_gap_between_levels_at_gamma_ev": 0.461, "failures": ["It gave no response to a field. As VASP had left it, its gap in r²SCAN is under 0.25 eV, which is too narrow for a finite field."], "structure_from_the_learned_potential": {"cubic_cell_side_angstrom": 13.93, "positions_angstrom": {"Ge": [[11.703, 0.763, 12.946], [5.445, 13.267, 0.099], [13.254, 5.325, 8.702], [6.511, 9.079, 7.817], [2.988, 4.446, 11.051], [12.187, 9.235, 10.1], [8.653, 6.906, 11.044], [3.931, 9.219, 0.543], [10.554, 12.592, 12.186], [4.865, 4.203, 8.08], [9.524, 8.43, 4.97], [0.663, 9.574, 2.879], [12.61, 10.77, 6.435], [6.95, 11.72, 12.913], [11.943, 7.479, 8.272], [6.813, 1.306, 0.524], [12.8, 0.95, 6.877], [5.291, 12.304, 9.648], [5.68, 9.601, 12.671], [9.783, 7.104, 7.183], [7.098, 7.592, 12.914], [13.698, 4.289, 12.949], [8.584, 4.909, 7.582], [1.424, 9.773, 0.536], [4.336, 10.244, 10.697], [1.894, 10.7, 10.988], [13.355, 6.19, 5.128], [9.32, 2.27, 10.27], [7.464, 12.977, 10.802], [0.588, 11.772, 12.966], [3.149, 2.487, 12.802], [1.441, 8.558, 7.434], [5.33, 1.406, 5.331], [2.301, 3.228, 2.814], [8.712, 2.46, 6.763], [8.638, 6.228, 2.431], [8.547, 8.266, 8.948], [12.896, 11.431, 8.814], [8.449, 4.646, 10.068], [1.267, 7.314, 3.825], [1.315, 6.051, 13.842], [0.507, 4.048, 10.574], [4.512, 12.508, 2.185], [0.222, 0.493, 12.444], [1.36, 12.117, 9.042], [5.951, 5.45, 13.715], [13.165, 8.375, 6.356], [3.365, 13.595, 8.567], [1.699, 11.453, 4.128], [2.259, 5.761, 2.184]], "S": [[3.064, 1.703, 9.394], [0.99, 2.338, 13.802], [4.447, 10.281, 2.485], [0.873, 5.523, 6.998], [12.352, 11.066, 12.595], [6.447, 5.689, 7.093], [0.201, 8.068, 13.531], [7.948, 4.71, 0.833], [13.725, 12.375, 5.168], [0.221, 3.004, 4.176], [3.149, 6.205, 12.524], [12.403, 9.909, 2.793], [11.15, 0.866, 5.222], [2.108, 10.75, 7.376], [6.257, 11.388, 7.74], [11.268, 2.499, 11.502], [3.419, 13.8, 6.325]], "Sn": [[8.67, 0.658, 2.489], [8.792, 12.798, 8.204], [6.422, 5.722, 4.429], [11.624, 12.741, 3.541], [11.406, 8.708, 0.595], [1.39, 2.93, 6.451], [10.952, 4.424, 13.664], [11.634, 3.547, 4.57], [0.543, 1.424, 9.769], [4.079, 11.288, 5.61]], "Te": [[3.205, 7.853, 5.543], [6.862, 8.823, 5.196], [6.389, 12.9, 3.933], [10.089, 11.099, 5.701], [3.796, 3.856, 4.987], [4.42, 8.204, 9.062], [11.364, 6.132, 2.203], [8.219, 8.554, 1.168], [5.842, 4.765, 10.559], [6.287, 1.863, 7.883], [11.164, 7.037, 11.776], [11.674, 3.435, 7.692], [4.725, 2.947, 0.972], [7.79, 2.978, 4.27], [11.54, 13.642, 9.074], [0.985, 8.323, 10.156], [9.485, 10.451, 9.933], [7.184, 1.52, 11.805], [9.098, 12.039, 0.466], [4.633, 6.919, 1.869], [11.322, 1.895, 1.369], [3.585, 13.812, 12.328], [2.122, 13.475, 2.471]]}}, "structure_relaxed_by_dft": {"cubic_cell_side_angstrom": 13.823, "positions_angstrom": {"Ge": [[11.596, 0.747, 12.867], [5.443, 13.233, 0.129], [13.136, 5.263, 8.586], [6.442, 9.018, 7.722], [2.909, 4.622, 10.718], [11.964, 9.17, 9.873], [8.709, 6.844, 10.88], [3.912, 9.15, 0.577], [10.472, 12.442, 12.117], [4.799, 4.184, 8.212], [9.4, 8.273, 4.837], [0.673, 9.489, 2.863], [12.429, 10.727, 6.318], [6.935, 11.624, 12.88], [11.837, 7.402, 8.095], [6.881, 1.358, 0.58], [12.689, 0.95, 6.96], [5.299, 12.217, 9.644], [5.652, 9.503, 12.632], [9.689, 6.983, 7.035], [7.15, 7.496, 12.775], [13.479, 4.271, 12.792], [8.484, 4.809, 7.557], [1.443, 9.738, 0.542], [4.294, 10.158, 10.666], [1.866, 10.639, 10.886], [13.212, 6.071, 5.012], [9.229, 2.158, 10.134], [7.477, 12.892, 10.798], [0.607, 11.684, 12.853], [3.161, 2.575, 12.478], [1.326, 8.611, 7.3], [5.233, 1.343, 5.27], [2.295, 3.148, 2.74], [8.62, 2.329, 6.893], [8.895, 6.271, 2.716], [8.496, 8.205, 8.788], [12.759, 11.356, 8.703], [8.497, 4.567, 10.02], [1.24, 7.222, 3.784], [1.236, 6.037, 13.676], [0.454, 4.06, 10.468], [4.475, 12.458, 2.192], [0.214, 0.509, 12.352], [1.315, 12.119, 9.003], [6.121, 5.44, 0.144], [12.984, 8.335, 6.133], [3.405, 13.502, 8.548], [1.704, 11.362, 4.108], [2.168, 5.671, 2.115]], "S": [[2.997, 1.715, 9.333], [1.021, 2.402, 13.638], [4.455, 10.228, 2.496], [0.87, 5.456, 6.91], [12.312, 10.928, 12.418], [6.363, 5.617, 7.091], [0.177, 8.095, 13.385], [7.887, 4.629, 1.335], [13.602, 12.288, 5.076], [0.23, 2.989, 4.047], [3.078, 6.209, 12.392], [12.3, 9.893, 2.703], [11.09, 0.809, 5.197], [2.013, 10.76, 7.284], [6.195, 11.298, 7.696], [11.162, 2.439, 11.368], [3.392, 13.671, 6.297]], "Sn": [[8.673, 0.517, 2.65], [8.686, 12.834, 8.208], [6.385, 5.475, 4.449], [11.541, 12.584, 3.416], [11.339, 8.699, 0.519], [1.36, 2.866, 6.332], [10.737, 4.439, 13.489], [11.421, 3.316, 4.407], [0.497, 1.404, 9.688], [4.068, 11.107, 5.586]], "Te": [[3.173, 7.8, 5.501], [6.772, 8.721, 5.107], [6.399, 12.735, 3.953], [9.943, 11.055, 5.513], [3.763, 3.865, 4.936], [4.446, 8.086, 9.09], [11.549, 6.109, 2.015], [8.153, 8.39, 1.26], [5.959, 4.754, 10.593], [6.153, 1.793, 7.829], [11.226, 7.065, 11.583], [11.526, 3.415, 7.563], [4.747, 3.056, 0.846], [7.827, 2.868, 4.364], [11.4, 13.51, 9.128], [0.886, 8.304, 10.033], [9.341, 10.359, 9.929], [7.097, 1.543, 11.74], [9.061, 11.886, 0.556], [4.559, 6.87, 1.945], [11.068, 2.006, 1.335], [3.575, 13.731, 12.242], [2.033, 13.394, 2.447]]}}, "structure_as_vasp_had_left_it": {"cubic_cell_side_angstrom": 13.835, "positions_angstrom": {"Ge": [[11.609, 0.748, 12.883], [5.446, 13.246, 0.13], [13.15, 5.269, 8.593], [6.446, 9.024, 7.726], [2.912, 4.631, 10.721], [11.975, 9.176, 9.89], [8.714, 6.85, 10.888], [3.914, 9.151, 0.576], [10.479, 12.454, 12.125], [4.8, 4.18, 8.223], [9.407, 8.278, 4.836], [0.664, 9.5, 2.865], [12.43, 10.736, 6.324], [6.938, 11.632, 12.89], [11.847, 7.408, 8.108], [6.892, 1.358, 0.582], [12.712, 0.954, 6.96], [5.305, 12.228, 9.648], [5.656, 9.508, 12.641], [9.698, 6.984, 7.038], [7.159, 7.506, 12.787], [13.488, 4.275, 12.803], [8.49, 4.808, 7.563], [1.443, 9.745, 0.544], [4.298, 10.165, 10.671], [1.867, 10.651, 10.895], [13.219, 6.069, 5.015], [9.243, 2.155, 10.141], [7.488, 12.899, 10.804], [0.609, 11.693, 12.869], [3.164, 2.579, 12.488], [1.329, 8.618, 7.304], [5.248, 1.347, 5.273], [2.297, 3.143, 2.742], [8.637, 2.324, 6.901], [8.91, 6.281, 2.721], [8.503, 8.212, 8.792], [12.768, 11.364, 8.713], [8.504, 4.568, 10.031], [1.232, 7.229, 3.784], [1.235, 6.041, 13.686], [0.451, 4.06, 10.476], [4.471, 12.465, 2.192], [0.218, 0.509, 12.365], [1.315, 12.134, 9.009], [6.13, 5.444, 0.142], [12.993, 8.342, 6.138], [3.409, 13.515, 8.551], [1.703, 11.368, 4.118], [2.164, 5.672, 2.117]], "S": [[2.998, 1.722, 9.337], [1.024, 2.406, 13.652], [4.459, 10.232, 2.499], [0.876, 5.46, 6.918], [12.319, 10.934, 12.444], [6.365, 5.617, 7.096], [0.174, 8.102, 13.395], [7.893, 4.634, 1.342], [13.609, 12.301, 5.085], [0.234, 2.971, 4.058], [3.081, 6.218, 12.402], [12.301, 9.915, 2.692], [11.104, 0.82, 5.197], [2.019, 10.772, 7.288], [6.201, 11.31, 7.695], [11.174, 2.448, 11.387], [3.394, 13.685, 6.298]], "Sn": [[8.688, 0.516, 2.652], [8.694, 12.845, 8.205], [6.39, 5.478, 4.451], [11.542, 12.611, 3.423], [11.348, 8.711, 0.513], [1.365, 2.866, 6.348], [10.745, 4.443, 13.505], [11.44, 3.335, 4.409], [0.495, 1.4, 9.692], [4.077, 11.118, 5.587]], "Te": [[3.174, 7.81, 5.497], [6.771, 8.724, 5.108], [6.401, 12.743, 3.954], [9.942, 11.075, 5.515], [3.772, 3.864, 4.944], [4.442, 8.091, 9.089], [11.568, 6.117, 2.02], [8.168, 8.403, 1.259], [5.961, 4.76, 10.611], [6.164, 1.786, 7.841], [11.232, 7.064, 11.6], [11.538, 3.42, 7.568], [4.75, 3.059, 0.848], [7.842, 2.87, 4.367], [11.41, 13.528, 9.132], [0.886, 8.31, 10.042], [9.345, 10.371, 9.937], [7.101, 1.546, 11.746], [9.067, 11.899, 0.559], [4.564, 6.87, 1.952], [11.079, 2.007, 1.348], [3.578, 13.743, 12.247], [2.029, 13.405, 2.451]]}}, "notes_on_the_results": {"why_null": "Values of youngs_modulus_gpa, bulk_modulus_gpa and shear_modulus_gpa that aren't known to be sound are left out."}, "run_times": ["melt and quench on a learned NEP in LAMMPS, and an anneal on PET-MAD-S 1.6, 6 runs (100 atoms): 841 to 1,203 s each on 4 vCPUs (AMD EPYC, Intel Xeon).", "r²SCAN+rVV10 relaxation in our DFT code, 6 runs (100 atoms): 65 to 121 s each on 8 vCPUs (AMD EPYC).", "r²SCAN optical spectrum and HSE06 levels in our DFT code, 6 runs (100 atoms): 90 to 162 s each on 16 vCPUs (AMD EPYC)."]}